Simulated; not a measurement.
{"film": "amorphous In–Ga oxide (In:Ga = 3:1)", "defect": "one added H", "method": "Plane-wave PAW DFT in VASP 6.6.1, with the potentials In_d, Ga_d_GW, Zn, O and H, at 450 eV, in a periodic amorphous cell of about 72 metal atoms, made self-consistent at the one k-point (¼, ¼, ¼). Each run begins with a rough one in PBEsol, which in a charged cell gives a BRMIX warning, as it starts from neutral atoms. Every run is a single point at a structure that r²SCAN relaxed in our DFT code, in a cell that a learned potential had quenched. A defect's structure is a minimum from a search about one site. It needn't be the lowest there, nor its charge the stable one. The cell has one defect for about 100 O, and a uniform background cancels any charge. Its O are matched to the perfect film's by the least movement, which also names any vacant site, and a distance from the defect is from the nearest of that site and its H. r²SCAN and LAK are meta-GGAs, and HSE06 is a screened hybrid. A quadrupole coupling, as NMR sees it, is C_Q = eQV_zz/h, where V_zz is the largest principal value in size of the electric field gradient at the nucleus, with the atoms at rest and no spin. η is that tensor's asymmetry, from 0 to 1, and near 1 the sign of C_Q means little. Q is 2.85783 for ²H, −25.58 for ¹⁷O, 772 for ¹¹⁵In, 107 for ⁷¹Ga and 122 for ⁶⁷Zn, in mb (Pyykkö, Mol. Phys. 116, 1328, 2018), the last good to 8%. The cores are frozen, so their polarisation is left out. The atoms described are any H, any hydroxyl's O, the nearest metal to any H on metal and, where electrons are trapped, the nearby metal or pair of metals whose spheres gain most s electrons in r²SCAN. Beside an H, those must also match the metals that hold the electrons in our DFT code. If that leaves no O or no metal, the most changed one is added, which is that within 4 Å whose 1s level the defect moves most, up or down. In, Ga and Zn count as bonded to O within 2.65, 2.35 and 2.5 Å, and to H within 2.45, 2.2 and 2.25, and H to O within 1.3.", "film's_making": "The film is modelled by 8 cubic, periodic and stoichiometric cells of 180 atoms, with no surface and no hydrogen of their own. A learned potential cooled each from a melt, at 10 K/ps from 1,900 to 700 K, at no pressure. r²SCAN relaxed the cells to zero pressure, though a cube keeps a shear stress of about 1 GPa, and aged them: it put a vacancy (neutral, and +2) or a proton at each O, or a hydride beside each metal atom, relaxed, undid that and relaxed again, and kept any form that was over 0.04 eV lower with no O–O or metal–metal bond. A wider search can still find lower ones. A sputtered or ALD film isn't made so, and its structure may differ.", "known_errors": "Against PySCF's r²SCAN with all electrons in 11 small molecules, the gradients at In, Ga and Zn were on average 10 to 12% too small with the usual potentials, and 2 to 4% with semicore ones, which free the next s and p shells. With either they were about 4% too small at O, and 3% too large at H. In four cells of amorphous InGaZnO₄, semicore potentials raised In's by 10%, Ga's by 9% and Zn's by 4%. No value here is corrected for that. In five defects' cells with the usual potentials, a cutoff of 600 eV or four k-points moved an element's in r²SCAN by under 1% on average. No larger cell was tried, and no second code has repeated a film.", "lab_check": "Against seven measured couplings of Zn, Ga and O in crystalline oxides and hydroxides, r²SCAN's median miss was 20%, which misses our bar of 15%, LAK's 20% and HSE06's 18%. r²SCAN's were 20 to 26% too small at three Ga, 43% at the one Zn, and up to 17% too large at three O. With semicore potentials, which we tried afterwards, its median miss was 18%. We found none at In or H, or in a film.", "series": "Quadrupole couplings: added H atoms in amorphous In–Ga oxide (In:Ga = 3:1)", "cell": {"name": "cell 7, site 162", "atoms_with_no_defect": "In54 Ga18 O108", "side_Å": 13.26, "film's_density_g/cm³": 6.51}, "charge": "−1", "hydrogen_is": "a hydroxyl", "atoms_within_4_Å_of_the_defect_or_described_below,_by_their_numbers_in_this_cell,_xyz_in_Å": "H 180: 0.00 0.00 0.00; O 83: 0.18 0.18 0.94; O 112: -2.12 -1.00 -0.33; O 93: -1.36 1.60 -1.12; In 11: -1.47 -1.03 1.65; In 26: 2.38 0.04 0.97; O 162: 2.10 -1.56 -0.43; O 77: 2.18 1.35 -0.84; In 24: 0.45 1.87 -2.01; In 33: -1.63 2.13 0.88; O 130: 0.62 -0.46 -2.83; O 171: -0.65 -2.94 1.05; O 142: 0.19 3.08 1.28; O 168: -2.25 0.85 2.46; In 28: -1.61 -2.90 -1.06; Ga 58: 1.94 -1.77 -2.30; In 25: 1.47 -3.13 0.84; O 147: 1.82 -1.76 2.51; O 179: 0.23 -3.12 -2.23; In 51: 1.98 3.36 0.30; O 106: 3.04 1.99 1.55; In 17: 0.13 4.76 -1.96", "about_this_form": ["A wider search in r²SCAN has since found a lower form at this site and charge.", "In r²SCAN this form's highest filled level lies over the conduction edge or within 0.3 eV of it, so in a larger cell the band may take its electrons.", "Its H is bonded as at charge +1, and metals nearby trap the two further electrons. Except in Ga-rich films with no In, such forms nearly always lie over their site's form at +1 in HSE06, even with the Fermi level at the conduction edge.", "The film doesn't go back once this defect is undone, so its changes include a lasting rearrangement."], "nuclei": [{"nucleus": "²H of atom 180", "is": "a hydroxyl's H", "neighbours_(and_how_many_O_each_metal_has)": "nearest O at 0.972 and 2.37 Å; its O has In at 2.17 Å (6 O), In at 2.20 Å (6 O)", "C_Q_MHz": {"r²SCAN": 0.28, "LAK": 0.28, "HSE06": 0.282}, "η": {"r²SCAN": 0.06, "LAK": 0.06, "HSE06": 0.06}}, {"nucleus": "¹⁷O of atom 83", "is": "a hydroxyl's O", "neighbours_(and_how_many_O_each_metal_has)": "In at 2.17 Å (6 O), In at 2.20 Å (6 O); H at 0.972 Å", "from_the_defect_Å": 0.97, "in_the_perfect_film": "In at 2.10 Å (6 O), In at 2.13 Å (5 O), In at 2.20 Å (6 O), In at 2.35 Å (6 O)", "moved_from_there_Å": 0.27, "in_the_perfect_film_in_r²SCAN": {"C_Q_MHz": 2.78, "η": 0.37}, "C_Q_MHz": {"r²SCAN": -6.12, "LAK": -6.53, "HSE06": -6.02}, "η": {"r²SCAN": 0.89, "LAK": 0.77, "HSE06": 0.95}}, {"nucleus": "¹¹⁵In of atom 17", "is": "a metal with a share of the trapped electrons", "neighbours": "O at 2.15, 2.19, 2.23, 2.25 and 2.51 Å; nearest metal Ga at 2.87 Å", "from_the_defect_Å": 5.15, "in_the_perfect_film": "O at 2.07, 2.16, 2.18, 2.24, 2.27 and 2.38 Å; nearest metal Ga at 2.83 Å", "moved_from_there_Å": 0.28, "s_electrons_gained_in_r²SCAN": 0.13, "in_the_perfect_film_in_r²SCAN": {"C_Q_MHz": 208, "η": 0.74}, "C_Q_MHz": {"r²SCAN": -207, "LAK": -229, "HSE06": -228}, "η": {"r²SCAN": 0.86, "LAK": 0.77, "HSE06": 0.84}}, {"nucleus": "¹¹⁵In of atom 24", "is": "a metal with a share of the trapped electrons", "neighbours": "O at 2.03, 2.15, 2.21, 2.34 and 2.48 Å; nearest metal In at 2.91 Å", "from_the_defect_Å": 2.78, "in_the_perfect_film": "O at 2.07, 2.13, 2.16, 2.17 and 2.25 Å; nearest metal In at 3.07 Å", "moved_from_there_Å": 1.71, "s_electrons_gained_in_r²SCAN": 0.07, "in_the_perfect_film_in_r²SCAN": {"C_Q_MHz": 195, "η": 0.98}, "C_Q_MHz": {"r²SCAN": -202, "LAK": -191, "HSE06": -209}, "η": {"r²SCAN": 0.17, "LAK": 0.02, "HSE06": 0.1}}], "other_atoms_within_4_Å": {"columns": "the atom (and its neighbours), its distance from the defect in Å, C_Q in MHz in the perfect film in r²SCAN, the same here in r²SCAN, LAK and HSE06, and η here in r²SCAN", "rows": ["O 112 (In3, was In4) 2.37 1.45 5.60 5.19 5.86 0.15", "O 93 (In3, was In4) 2.37 -3.94 4.06 3.77 4.36 0.08", "In 11 (6 O) 2.44 -169 -138 -138 -147 0.88", "In 26 (6 O) 2.57 234 283 277 295 0.08", "O 162 (In3Ga) 2.65 -1.92 2.52 2.33 2.62 0.67", "O 77 (In3Ga) 2.70 -2.15 2.92 2.78 3.00 0.47", "In 33 (5 O, was 6 O) 2.82 -228 169 170 178 0.55", "O 130 (In3Ga) 2.93 3.26 -3.07 -2.91 -3.20 0.97", "O 171 (In4) 3.18 -1.87 1.38 1.26 -1.50 0.97", "O 142 (In3) 3.34 5.51 5.15 4.64 5.47 0.13", "O 168 (In3Ga) 3.44 3.62 3.16 2.93 3.35 0.21", "In 28 (5 O) 3.48 -238 235 231 249 0.89", "Ga 58 (5 O, was 6 O) 3.49 -11.7 -21.3 -21.5 -22.0 0.40", "In 25 (6 O) 3.56 185 170 169 178 0.87", "O 147 (In4) 3.57 -2.31 -2.02 -1.83 -2.14 0.38", "O 179 (In3Ga) 3.84 2.23 2.05 2.01 2.14 0.73", "In 51 (5 O, was 6 O) 3.92 -302 -265 -262 -281 0.20", "O 106 (In3) 3.95 5.19 3.96 3.64 4.22 0.13"]}, "run_times": ["r²SCAN ground state, with core levels and field gradients, in VASP, 2 runs (180 to 181 atoms): 486 to 654 s each on 16 vCPUs (AMD EPYC, Intel Xeon).", "LAK ground state, with core levels and field gradients, in VASP (181 atoms): 958 s on 16 vCPUs (Intel Xeon).", "HSE06 ground state, with core levels and field gradients, in VASP (181 atoms): 2,770 s on 16 vCPUs (Intel Xeon)."]}